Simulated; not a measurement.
{"step": "CF2* → CF* + F*", "covered_by": "C*, 4 in the cell, or 3.9 a nm²", "face": "Ru(0001)", "about": "Part of a network of reactions for the thermal atomic layer deposition of Ru on itself. The slab was cut from the crystal at rev-vdW-DF2's lattice (a = 2.711, c = 4.276 Å), and is 6.4 Å thick, with its lowest 50% of atoms held. In rev-vdW-DF2's tests of this slab with Cl, CO and an adatom, a finer k-mesh than the energies' moved an energy of adsorption by up to 0.01 eV (0.5%), a wider cell (where the site was the same) by 0.01 eV (0.6%), and more held layers by 0.07 eV (3.3%), where the percentages are of those energies' mean size.", "method": "Plane-wave PAW DFT in our DFT code. rev-vdW-DF2 made the structures and vibrations, from starts that learned potentials proposed, and r²SCAN+rVV10, optB88-vdW and RPBE are single points on those structures. optB88-vdW is close kin to rev-vdW-DF2, so their agreement shows little. RPBE has no dispersion, so it binds large fragments too weakly, to the slab and to each other. A star marks what is adsorbed. Energies are electronic, with no zero-point energy unless they say so. PET-MAD ran with D3 dispersion. The slab is Ru64, with its lowest 32 atoms held, in a cell of 1.02 nm² by 22.5 Å, with a dipole correction. Its k-mesh is 2×2 shifted for structures and 3×3 shifted for energies, which are extrapolated from a Gaussian smearing of 0.2 eV. Each energy had a search for lower electronic states. rev-vdW-DF2's also tested for a magnet, and the other methods have spin only where it found one. In a bond or a structure the slab's atoms are marked (s) and the layer's (l), and z is from the slab's highest atom under the layer alone. Atoms count as bonded within 1.22 times the sum of their covalent radii plus 0.1 Å, and hollows of different stacking aren't told apart. Wavenumbers are with the slab held still, so by the reduced mass the stretch of a bond to one of its atoms is too low, by up to about half where that atom is much the lighter. The layer is held still too, so the stretch of a heavy atom's bond to one of its light atoms can be several times too low. The layer's copies are spectators, and whatever the equation names is added to them. Every structure has that same count, which stay whole on the slab but are arranged anew, and its energy is taken against the layer alone, as its own search arranged it, which needn't be the lowest way. What is added can squeeze the spectators into the rest of a small cell, which can cost more than on a wide face at this coverage. Only a metal atom that is added, bare or in a complex, may bond to spectators, and not if one of its ligands is their like. Any other bond to one counts as another species, and so as another step. Whether such a layer would form, or last at a process's temperature, isn't tested here. Each reactant and product is at its lowest found, in a cell of its own with the whole layer.", "the_layer_alone_in_rev-vdW-DF2": {"copies_by_their_bonds": {"C to 3 Ru": 4}}, "search": "The learned potential PET-MAD began 18 scans and 40 guesses with the bonds half made, tried tops in 64 further arrangements of the spectators, and refined the lowest. DFT tried 3 of its lowest paths, and a lower one may exist. Moves between sites, of the spectators too, are taken to be faster than the step.", "known_errors": ["Against 15 barriers of small molecules on Ru, Rh, Ir and NiAl, derived from measurements (three are those of functionals that match molecular beams, one of them RPBE), the mean absolute error was 0.41 eV (46% of the mean size) in rev-vdW-DF2, 0.50 (55%) in r²SCAN+rVV10, 0.35 (39%) in optB88-vdW and 0.16 (18%) in RPBE. On average rev-vdW-DF2 put the 7 from the gas 0.56 eV (77%) too low, the 5 splittings on the surface 0.29 eV (31%) too low and the 3 recombinations 0.28 eV (22%) too high. In rev-vdW-DF2, 29 differences between them of over 0.2 eV (0.87 on average) were 58% off, and 86% had the right sign. So rev-vdW-DF2 missed our pass mark (0.2 eV and 25%, with differences under 50% off and 85% right in sign). RPBE met it. Trends between faces are barely tested. No measured case had a halogen, a precursor or a large ligand, or was on Mo or a silicide.", "That check is of clean faces. Among spectators only two values were checked, water's binding among O on Ru and CO's barrier to burning among O on Rh (with 0.44 of a layer, against the measured 0.5), and the mean absolute error was 0.18 eV (20% of the mean size) in rev-vdW-DF2, 0.33 (37%) in r²SCAN+rVV10, 0.18 (21%) in optB88-vdW and 0.27 (30%) in RPBE. These are too few for a pass.", "A lower arrangement may exist. A fragment that is no step's reactant has seldom had such a start.", "Of 161 random states and tops on covered faces, a search twice as long from another seed found one lower by over 0.1 eV for 29 (18%), by 1.12 eV at most, and only a higher one for 25. It found one for 1 of the 2 that had none.", "In 14 random cases with no spin in the narrower cells, VASP's r²SCAN+rVV10 gave the saddles' heights over their two ends within 0.008 eV of this program's on average (1.0% of their mean size), and 0.04 eV at worst."], "outcome": "The top is a saddle that was converged on DFT's forces, with a negative curvature along its mode. DFT relaxations from its two sides gave the structures before and after it. Those could stop at 0.05 eV/Å, so either may be a shelf and no true minimum.", "top_above_the_reactants_eV": {"covered": {"rev-vdW-DF2": 0.22, "r²SCAN+rVV10": 0.24, "optB88-vdW": 0.21, "RPBE": 0.28, "range": "0.07 eV, 29% of their mean size (0.03 eV without RPBE)"}, "clean": {"rev-vdW-DF2": 0.08, "r²SCAN+rVV10": 0.1, "optB88-vdW": 0.07, "RPBE": 0.12}}, "top_above_the_products_eV": {"covered": {"rev-vdW-DF2": 0.83, "r²SCAN+rVV10": 0.91, "optB88-vdW": 0.81, "RPBE": 0.83, "range": "0.10 eV, 12% of their mean size (0.10 eV without RPBE)"}, "clean": {"rev-vdW-DF2": 1.38, "r²SCAN+rVV10": 1.51, "optB88-vdW": 1.38, "RPBE": 1.34}}, "reaction_energy_eV": {"covered": {"rev-vdW-DF2": -0.61, "r²SCAN+rVV10": -0.67, "optB88-vdW": -0.6, "RPBE": -0.55, "range": "0.12 eV, 20% of their mean size (0.07 eV without RPBE)", "signs": "agree"}, "clean": {"rev-vdW-DF2": -1.3, "r²SCAN+rVV10": -1.41, "optB88-vdW": -1.3, "RPBE": -1.23}}, "rise_of_the_top_from_the_clean_face_eV": {"rev-vdW-DF2": 0.2, "r²SCAN+rVV10": 0.22, "optB88-vdW": 0.22, "RPBE": 0.27, "range": "0.07 eV, 31% of their mean size (0.02 eV without RPBE)", "signs": "agree"}, "rates": {"about": "By transition-state theory, at kT/h over the highest in free energy of the top and the two sides, with no tunnelling, diffusion or count of equivalent paths. Where two fragments meet, a constant is per site, and is to be multiplied by both coverages. The adsorbate's atoms vibrate harmonically on a rigid slab, with imaginary modes and those under 50 cm⁻¹ raised to that, which understates the entropy of what is loosely bound. They leave out the layer's own vibrations and the entropy of its arrangements.", "°C": [200, 300, 400], "forward": {"rev-vdW-DF2_zero_point_change_to_the_top_eV": -0.03, "rev-vdW-DF2_prefactor_over_the_top_at_300_°C_per_s": "3.4e+12", "log10_rate_constant_per_s": {"rev-vdW-DF2": [10.5, 10.9, 11.2], "r²SCAN+rVV10": [10.3, 10.7, 11.0], "optB88-vdW": [10.6, 11.0, 11.2], "RPBE": [9.9, 10.4, 10.7], "range": [0.7, 0.6, 0.5], "range_without_RPBE": [0.3, 0.3, 0.2]}}, "backward": {"rev-vdW-DF2_zero_point_change_to_the_top_eV": 0.0, "rev-vdW-DF2_prefactor_over_the_top_at_300_°C_per_s": "2.6e+12", "log10_rate_constant_per_s": {"rev-vdW-DF2": [3.5, 5.1, 6.2], "r²SCAN+rVV10": [2.6, 4.4, 5.6], "optB88-vdW": [3.8, 5.3, 6.3], "RPBE": [3.6, 5.1, 6.2], "range": [1.2, 0.9, 0.7], "range_without_RPBE": [1.2, 0.9, 0.7]}}}, "in_rev-vdW-DF2": {"apart": {"CF2*": "C to 2 Ru", "CF*": "C to 3 Ru", "F*": "F to 3 Ru"}, "along_the_path": {"before": {"eV_against_the_top_on_the_structures_mesh": -0.22, "parting_F1–C2_Å": 1.4, "bonded": "C to 2 Ru"}, "top": {"eV_against_the_top_on_the_structures_mesh": 0.0, "parting_F1–C2_Å": 1.84, "bonded": "F to 1 Ru; C to 2 Ru"}, "after": {"eV_against_the_top_on_the_structures_mesh": -0.67, "parting_F1–C2_Å": 3.04, "bonded": "F to 3 Ru; C to 3 Ru"}}, "at_the_top": {"bonds_to_the_slab_Å": {"F1–Ru(s)": [2.09], "C2–Ru(s)": [2.0, 2.0]}, "own_bonds_Å": {"C2–F3": 1.3}, "bader_charge_e": -0.64, "bader_charges_e": {"F1": -0.56, "C2": 0.54, "F3": -0.62}, "work_function_eV": {"the_layer_alone": 5.69, "with_it": 5.88}, "wavenumbers_cm-1": "287i 134 146 167 299 378 495 531 1209", "to_the_nearest_spectators_Å": ["C2–C(l) 3.05", "C2–C(l) 3.05", "F1–C(l) 3.42"], "structure_Å": "F1 0.00 0.00 2.00; C2 1.55 -0.89 1.57; F3 1.92 -1.11 2.80; Ru(s) -0.21 0.12 -0.08; Ru(s) 1.13 -2.16 0.09; Ru(s) 2.44 0.10 0.09; C(l) 1.13 -3.87 1.06; C(l) 3.91 0.96 1.06; C(l) -0.22 3.27 1.01"}}, "run_times": ["a search for a fragment's layers with the learned potential PET-MAD (84 atoms): 787 s on 16 vCPUs (AMD EPYC).", "anneals by molecular dynamics, and relaxations with a learned potential, and not DFT (68 atoms): 75 s on one shared H100.", "relaxations with a learned potential, and not DFT (68 atoms): 1 s on one shared H100.", "rev-vdW-DF2 relaxation of a slab in our DFT code, 4 runs (68 atoms): 25 to 34 s each on 16 vCPUs (AMD EPYC).", "rev-vdW-DF2 single point on a slab in our DFT code, with a search for lower electronic states, 3 runs (68 to 71 atoms): 25 to 337 s each on 16 vCPUs (AMD EPYC).", "a search for a fragment's poses with the learned potential PET-MAD (67 atoms): 329 s on 16 vCPUs (AMD EPYC).", "a search for a step's saddles with the learned potential PET-MAD, 2 runs (67 to 71 atoms): 296 to 475 s each on 16 vCPUs (AMD EPYC).", "a search for a fragment's poses among spectators with the learned potential PET-MAD (71 atoms): 178 s on 16 vCPUs (Intel Xeon).", "rev-vdW-DF2 search for a saddle and its ends in our DFT code, with the learned potential PET-MAD choosing the steps (71 atoms): 1,434 s on 16 vCPUs (Intel Xeon).", "r²SCAN+rVV10 single point on a slab in our DFT code, with a search for lower electronic states, 2 runs (68 to 71 atoms): 110 to 135 s each on 16 vCPUs (AMD EPYC).", "optB88-vdW single point on a slab in our DFT code, with a search for lower electronic states, 2 runs (68 to 71 atoms): 33 to 43 s each on 16 vCPUs (AMD EPYC).", "RPBE single point on a slab in our DFT code, with a search for lower electronic states, 2 runs (68 to 71 atoms): 31 to 45 s each on 16 vCPUs (AMD EPYC, Intel Xeon).", "rev-vdW-DF2 force constants of an adsorbate by finite differences in our DFT code (71 atoms): 459 s on 16 vCPUs (Intel Xeon)."]}